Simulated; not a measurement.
{"formula": "MnNi2Pt", "space_group": "P4/mmm", "property": "electric field gradients and quadrupole couplings", "method": {"name": "r²SCAN", "program": "our DFT code", "known_error": "These runs use our DFT code's usual PAW data, as the ground state did."}, "notes": ["The gradients are for atoms at rest. Vzz is the tensor's principal value of largest size. A coupling is the size of eQVzz/h, for the isotope's tabulated quadrupole moment Q (Stone, IAEA, INDC(NDS)-0833, 2021).", "Spin–orbit coupling is left out, which can move the gradients at and beside Pt. In our tests it moved some heavy elements' by next to nothing, and Bi's in Bi₂Se₃ by over half.", "We haven't compared a gradient at Pt with measurement, so the known error doesn't cover it.", "The gradients are those of the magnetic state, whose order, uneven filling of the orbitals or slight distortion can give a site a gradient or an asymmetry that the structure's symmetry forbids. Where it makes a site's atoms differ, the largest is given. An NQR line leaves out the hyperfine field of that order, which would split it.", "The remaining notes are on the crystal's structure and ground state.", "r²SCAN can give a metal moments that are too large, or that the real one lacks, and can choose the wrong order."], "caution": "Some of these results are doubtful; see the notes after them.", "values": {"sites": {"Mn": {"Vzz_1e21_V_per_m2": 1.53, "asymmetry": 0.0, "isotope": "55Mn", "quadrupole_coupling_size_MHz": 12.2, "highest_NQR_line_MHz": 3.67}, "Ni": {"Vzz_1e21_V_per_m2": -1.98, "asymmetry": 0.4, "isotope": "61Ni", "quadrupole_coupling_size_MHz": 7.74, "highest_NQR_line_MHz": 3.97}, "Pt": {"Vzz_1e21_V_per_m2": -1.68, "asymmetry": 0.0, "Vzz_axis": "along c"}}}, "structure": {"cell": {"a": 3.692, "c": 3.682}, "sites": [["Mn", "1a", 0, 0, 0], ["Ni", "2e", 0, 0.5, 0.5], ["Pt", "1c", 0.5, 0.5, 0]], "relaxed_in": "r²SCAN", "starting_structure": "a calculated one from the Open Quantum Materials Database"}, "ground_state": {"method": "r²SCAN", "program": "our DFT code", "energy_above_hull_meV_per_atom": 22, "magnetic_order": "ferromagnetic"}, "notes_on_the_results": {"notes": ["At Pt, a coarser mesh of k-points changes the gradient by 6%.", "By Löwdin's projections in our DFT code, Pt's d orbitals hold 9.09 electrons, and dxy + dx²−y² − (dxz + dyz)/2 − dz² is 0.00, with z along the axis of Vzz. These counts move charge from anions to cations, so they compare only between sites with like neighbours, and to about 0.03 electron. A positive imbalance makes Vzz more positive, but uneven p orbitals, which aren't counted, often outweigh it.", "The gradient at Pt is what is left of large parts that cancel.", "The gradient at Ni is less sure than the known error says. In our repeats of gradients over 0.3 × 10²¹ V/m² that passed our other checks, our DFT code's and VASP's sizes differed by over a quarter at 17 of 48 sites of Ni, against 4% of the sites of most other elements.", "At Mn and Ni, a coarser mesh of k-points may change the gradient by up to a quarter, or by 0.04 × 10²¹ V/m² where it is small."]}, "run_times": {"this_property": ["Our DFT code, r²SCAN single point with electric field gradients (4 atoms, 18,900 k-points, spin-polarised): 47 s on 16 vCPUs (Intel Xeon).", "Our DFT code, r²SCAN single point with electric field gradients on a coarser k-mesh as a check (4 atoms, 7,680 k-points, spin-polarised): 73 s on 4 vCPUs (Intel Xeon).", "Our DFT code, r²SCAN single point (4 atoms, 4,056 k-points, spin-polarised): 58 s on 4 vCPUs (AMD EPYC).", "Together these used 21 vCPU-minutes."]}}